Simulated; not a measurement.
{"formula": "Sc6Ni2N", "space_group": "P2_1/c", "property": "electric field gradients and quadrupole couplings", "method": {"name": "r²SCAN", "program": "our DFT code", "known_error": "In our tests on 74 crystals, 83 quadrupole couplings of various elements lay typically 10% from the measured ones, and within 25% four times in five, though small ones can be far off."}, "notes": ["The gradients are for atoms at rest. Vzz is the tensor's principal value of largest size. A coupling is the size of eQVzz/h, for the isotope's tabulated quadrupole moment Q (Stone, IAEA, INDC(NDS)-0833, 2021). A site's number counts its element's sites in the structure's order.", "The gradient at Ni is less sure than the known error says. In our repeats of gradients over 0.3 × 10²¹ V/m² that passed our other checks, our DFT code's and VASP's sizes differed by over a quarter at 17 of 48 sites of Ni and 12 of 44 of Ir, against 4% of all others."], "caution": "Some of these results are doubtful; see the notes after them.", "structure": {"cell": {"a": 5.946, "b": 6.205, "c": 10.548, "beta": 123.86}, "sites": [["Sc", "4e", 0.1372, 0.0341, 0.2425], ["Sc", "4e", 0.2436, 0.7011, 0.0558], ["Sc", "4e", 0.3562, 0.1891, 0.0528], ["Ni", "4e", 0.2771, 0.0672, 0.7532], ["N", "2a", 0, 0, 0]], "relaxed_in": "r²SCAN", "starting_structure": "a calculated one from the Alexandria database"}, "values": {"sites": {"Sc1": {"Vzz_1e21_V_per_m2": -3.12, "asymmetry": 0.97, "Vzz_axis": "towards a neighbouring N", "isotope": "45Sc", "quadrupole_coupling_size_MHz": 16.6, "highest_NQR_line_MHz": 3.2}, "Sc2": {"Vzz_1e21_V_per_m2": 3.44, "asymmetry": 0.68, "Vzz_axis": "at 85° to its shortest bond (to N)", "isotope": "45Sc", "quadrupole_coupling_size_MHz": 18.3, "highest_NQR_line_MHz": 3.73}, "Sc3": {"Vzz_1e21_V_per_m2": 3.16, "asymmetry": 0.61, "Vzz_axis": "at 88° to its shortest bond (to N)", "isotope": "45Sc", "quadrupole_coupling_size_MHz": 16.8, "highest_NQR_line_MHz": 3.46}, "Ni": {"Vzz_1e21_V_per_m2": 4.0, "asymmetry": 0.57, "isotope": "61Ni", "quadrupole_coupling_size_MHz": 15.7, "highest_NQR_line_MHz": 8.25}, "N": {"Vzz_1e21_V_per_m2": -0.24, "asymmetry": 0.54, "isotope": "14N", "quadrupole_coupling_size_MHz": 0.117, "highest_NQR_line_MHz": 0.104}}}, "ground_state": {"method": "r²SCAN", "program": "our DFT code", "energy_above_hull_meV_per_atom": 21, "magnetic_order": "none"}, "notes_on_the_results": {"notes": ["At Ni and N, a coarser mesh of k-points may change the gradient by up to a quarter, or by 0.04 × 10²¹ V/m² where it is small.", "Where the asymmetry is near 1, Vzz's sign and axis say little."]}, "run_times": {"this_property": ["Our DFT code, r²SCAN single point with electric field gradients, 2 runs (18 atoms): 24 s (294 k-points) and 43 s (560 k-points) on 16 vCPUs (AMD EPYC)."]}}